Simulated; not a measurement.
{"formula": "Zr4CrBi2", "space_group": "I4/mcm", "property": "magnetic moments under pressure", "method": {"name": "r²SCAN, from cells of slightly less and more volume with the shape and atoms relaxed, at 0 K", "program": "dft", "known_error": "In our tests of r²SCAN on three strongly magnetic metals, the net moment's fall with pressure was within 12% of the measured one in two of them, but three times too small in YFe₂, and in 29 crystals whose d ln m/d ln V was 1 or more, another meta-GGA found no magnetic order in half, and typically differed by a factor of two in the rest."}, "notes": ["The values leave out spin–orbit coupling.", "The remaining notes are on the crystal's structure and ground state.", "r²SCAN puts the magnetic metals Cr, Fe and Co too low in energy beside many of their compounds, so one that has been made can seem unstable, most of all where that element is among its competing phases.", "r²SCAN can give a metal moments that are too large, or that the real one lacks, and can choose the wrong order."], "caution": "Some of these results are doubtful; see the notes after them.", "structure": {"cell": {"a": 11.09, "c": 5.536}, "sites": [["Zr", "16k", 0.0809, 0.1963, 0], ["Cr", "4a", 0, 0, 0.25], ["Bi", "8h", 0.1414, 0.6414, 0]], "relaxed_in": "r²SCAN", "starting_structure": "a guess, made by putting other elements into another crystal's structure, and relaxing or resizing it with learned potentials"}, "values": {"log_moment_slope_with_log_volume": 0.99, "hydrostatic_bulk_modulus_GPa": 71.4}, "ground_state": {"method": "r²SCAN", "program": "dft", "energy_above_hull_meV_per_atom": 7, "magnetic_order": "ferrimagnetic"}, "notes_on_the_results": {"notes": ["With 2% less and more volume (steps of 0.02 in ln V), and the shape and atoms relaxed, in the same magnetic order, the pressure changes by +1.49 and −1.37 GPa, which is a bulk modulus of 71.4 GPa. Each 1% of volume changes a by 0.34% and c by 0.32%.", "The integral of the spin density's size, which is 0.61 μB per atom, changes by −1.92% when squeezed and by +2.03% when stretched, so d ln m/d ln V is 0.99. The net moment changes by +0.029 and −0.014 μB per formula unit.", "Its elastic constants didn't settle whether the structure is mechanically stable, and these results are for it with its symmetry kept."]}, "run_times": {"this_property": ["r²SCAN relaxation in a fixed cell, 7 runs (14 atoms, 320 k-points, spin-polarised): from 44 s (1 step) to 88 s (4 steps) on 16 vCPUs (Intel Xeon), summing to 7.1 min."]}}